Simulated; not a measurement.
{"material": "amorphous Si₇₃C₁₄H₁₃ at 2.281 g/cm³", "nominal_atomic_percent": {"C": 14.0, "H": 13.0, "Si": 73.0}, "how_its_cells_were_made": "Learned potentials (NEPs) cooled 6 melts of about 108 atoms (starting temperature 2700 to 3200 K) at 6.4 to 370 K/ps, at the stated density. Of several coolings of each, the amorphous one of lowest energy was annealed by the learned potential PET-MAD. The amorphous ones were 1 from NEP89 and 5 from the NEP fitted to PBEsol. VASP, in r²SCAN+rVV10 without spin, then relaxed each glass's atoms at 0 K. Springs hindered gas molecules from forming while it was hot. The density is an input. So fast a quench leaves far more dangling bonds than a real film has, and the composition may really crystallise or unmix.", "cell": "Number 5 of 6. One cell's values scatter about the glass's.", "atoms_in_the_cell": {"C": 16, "H": 14, "Si": 80}, "structure": {"method": "A learned potential's quench, last relaxed in r²SCAN+rVV10 by our DFT code.", "cubic_cell_side_angstrom": 12.132, "positions_angstrom": {"C": [[3.98, 1.54, 6.18], [8.53, 3.22, 1.65], [4.12, 4.98, 11.26], [3.12, 11.59, 8.39], [6.19, 7.78, 10.49], [3.27, 4.26, 7.72], [3.36, 0.61, 3.17], [9.06, 0.15, 2.7], [3.12, 7.83, 10.72], [4.27, 3.24, 3.4], [7.48, 7.71, 9.66], [5.95, 0.56, 2.13], [7.13, 0.98, 5.12], [3.32, 9.27, 10.36], [7.8, 2.89, 2.75], [5.72, 10.62, 11.78]], "H": [[3.64, 4.69, 10.32], [3.91, 2.12, 0.84], [11.25, 11.93, 1.25], [4.1, 4.14, 8.44], [2.58, 5.56, 3.52], [6.84, 4.64, 11.12], [5.4, 11.62, 8.51], [8.18, 8.49, 9.97], [6.09, 10.8, 10.76], [4.17, 10.53, 1.85], [3.87, 10.88, 5.83], [1.85, 4.03, 9.94], [9.42, 10.09, 10.65], [5.8, 3.53, 0.79]], "Si": [[2.97, 9.8, 8.71], [3.79, 4.86, 2.64], [4.71, 11.43, 2.91], [1.82, 7.1, 9.48], [10.66, 5.34, 6.32], [0.62, 9.11, 3.68], [9.21, 10.47, 5.73], [2.21, 8.29, 5.28], [6.23, 8.84, 12.1], [5.43, 3.97, 4.75], [5.79, 1.99, 10.04], [4.73, 6.79, 11.17], [6.72, 11.88, 0.6], [5.28, 6.7, 3.27], [6.71, 2.89, 8.06], [11.32, 8.41, 0.16], [2.68, 2.57, 7.22], [4.49, 1.78, 2.18], [11.75, 0.27, 7.61], [6.04, 8.49, 8.7], [8.4, 11.87, 9.08], [1.88, 11.08, 0.56], [2.68, 5.08, 0.47], [2.58, 7.48, 0.43], [1.44, 8.5, 7.54], [11.27, 8.73, 8.19], [5.81, 2.05, 6.05], [0.1, 1.94, 10.79], [9.28, 2.33, 0.11], [1.01, 0.26, 5.8], [8.71, 4.23, 5.59], [10.47, 5.52, 9.8], [9.95, 7.21, 1.63], [5.6, 3.85, 11.48], [8.9, 5.09, 1.35], [5.49, 6.9, 6.95], [9.74, 7.31, 7.11], [9.09, 8.24, 5.06], [3.87, 0.48, 9.86], [5.79, 9.95, 4.39], [3.23, 1.98, 4.45], [7.21, 5.1, 7.34], [8.08, 8.64, 1.54], [6.56, 10.8, 8.07], [3.86, 10.75, 11.38], [10.15, 10.77, 7.87], [3.92, 5.24, 6.28], [11.69, 4.36, 8.13], [11.73, 7.5, 10.17], [10.93, 7.6, 3.72], [7.42, 1.11, 3.2], [11.02, 2.21, 8.71], [4.72, 7.7, 1.26], [1.65, 0.38, 2.42], [7.04, 11.3, 5.79], [7.18, 8.19, 3.61], [7.47, 4.57, 3.59], [8.8, 1.8, 7.98], [3.21, 12.0, 6.57], [10.04, 12.1, 4.3], [2.02, 1.82, 9.45], [11.96, 5.58, 4.44], [10.3, 10.46, 11.81], [0.52, 3.67, 0.29], [8.68, 10.9, 1.42], [1.25, 11.76, 9.06], [1.12, 8.98, 1.35], [4.56, 8.11, 5.08], [0.19, 11.69, 11.17], [11.49, 3.33, 4.12], [8.89, 1.75, 5.62], [1.79, 4.91, 8.72], [0.22, 2.3, 2.2], [8.47, 6.36, 8.83], [10.44, 1.01, 1.63], [1.19, 2.56, 5.36], [10.41, 4.36, 11.78], [7.7, 1.02, 11.03], [0.17, 11.42, 3.91], [2.03, 5.99, 5.05]]}}, "density": {"method": "It's an input.", "g_per_cm3": 2.28}, "pressure": {"method": "The static pressure at that density, in r²SCAN+rVV10 by our DFT code.", "known_error": "It was within 1.5 GPa of VASP's in 19 films. It depends on the quench, and isn't a prediction of a deposited film's stress.", "gpa": -0.6}, "thermal_conductivity": {"method": "Calculated by the harmonic theory of Allen and Feldman, in r²SCAN+rVV10 without spin, by our plane-wave PAW DFT code. That relaxed the cell's atoms again at its volume, to 0.003 eV/Å, and found its force constants by perturbation theory, at 500 eV and the k-point (¼, ¼, ¼). They were interpolated to 4×4×4 wavevectors. The long-ranged forces of the Born charges are left out in this cell, where the filled and empty levels at that k-point, which may be a defect's, lie within 0.5 eV, and the levels there are smeared by 0.05 eV. A mode's diffusivity sums its couplings to the others by the heat flux, and we gave that sum's delta function a Gaussian's standard deviation of 1.2 meV, which is four spacings of the lower half of the modes. The modes have Bose–Einstein statistics, and the structure is frozen at every temperature. Anharmonicity, the long free paths of sound waves, any electrons' heat and a film's interfaces are left out.", "known_error": "It failed its check, and can read far too low. For 17 films of silicon nitride, silicon and carbon at room temperature, it gave a median 0.7 of the measured value, and 0.4 to 1.0 for eight in ten. It told them apart no better than one constant does. Hydrogenated silicon came out at a third of the measured value, and a bulk diamond-like carbon at under a tenth. Three carbon films read 0.8 to 1.5 at room temperature, and 0.4 to 0.9 at 100 K.", "cautions": ["Some of these results are doubtful; see the notes after them."], "at_300_k_w_per_m_k": 0.679, "along_x_y_and_z_at_300_k_w_per_m_k": [0.669, 0.68, 0.687], "by_temperature_w_per_m_k": {"100 K": 0.386, "150 K": 0.519, "200 K": 0.599, "250 K": 0.648, "300 K": 0.679, "400 K": 0.714, "500 K": 0.732, "600 K": 0.742}, "notes_on_the_results": {"cautions": ["In this cell, halving or doubling the Gaussian changes the value at 100 K by 15%."]}}, "run_times": ["r²SCAN+rVV10 relaxation, perturbation theory and Allen–Feldman sums in our DFT code (110 atoms): 1,432 s on 16 vCPUs (AMD EPYC)."]}